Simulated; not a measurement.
{"formula": "Y3Rh", "space_group": "Pnma", "property": "dilute substitutional solute", "of": {"solute": "Cr"}, "method": {"name": "r²SCAN supercell, relaxed in a fixed cell and corrected for its strain", "program": "dft", "known_error": "In pure non-magnetic metals, plain r²SCAN missed 22 measured heats of solution by 0.13 eV on average and up to 0.5, 32 changes of volume by 0.6 Å³ and up to 3.8, with transition metals' the worst, and 18 bindings with a vacancy by 0.07 eV and up to 0.2, and all three heats at saturation were 0.3 to 0.7 eV too high; no compound was checked; no magnet was checked in this functional."}, "notes": ["One atom of Cr took the place of one of Rh or Y in a ferromagnetic supercell of 48 atoms that repeats every 9.6 Å, and the atoms were relaxed in the fixed cell. Each of three unlike sites was calculated.", "An element's sites are numbered in the order in which the structure lists them."], "caution": "Some of these results are doubtful; see the notes after them.", "values": {"replaces": "Rh", "heat_of_solution_from_its_element_eV": 0.67, "chemical_potential_of_the_replaced_atom_for_that_heat_from_its_element_eV": -2.08, "heat_of_solution_at_saturation_eV": 0.67, "change_of_volume_Å3_per_solute_atom": 8.7, "solute_moment_μB": -3.8}, "structure": {"cell": {"a": 7.149, "b": 9.6, "c": 6.356}, "sites": [["Y", "4c", 0.0392, 0.25, 0.1407], ["Y", "8d", 0.1726, 0.0652, 0.6749], ["Rh", "4c", 0.3807, 0.25, 0.9435]], "relaxed_in": "r²SCAN", "starting_structure": "a calculated one from the Materials Project"}, "ground_state": {"method": "r²SCAN", "program": "dft", "energy_above_hull_meV_per_atom": 0, "magnetic_order": "ferromagnetic"}, "notes_on_the_results": {"notes": ["Its heat of solution on Rh is 0.67 eV, counted from antiferromagnetic bcc Cr (space group Im-3m). That is for the growth of the host that favours the solute most, with a chemical potential, counted from the element at 0 K, of −2.08 eV for Rh, in equilibrium with elemental Y. The heat would be 1.20 eV on Y2 and 1.41 eV on Y1, in the growth that favours each. So those differences needn't be site preferences. The Cr prefers the site of Rh to that of Y2 by 0.59 eV where the host is grown poorest in Rh, and the site of Rh to that of Y2 by 0.37 eV where it is poorest in Y. None of the compounds of Cr that were calculated would form first in that growth, so the heat at saturation is the same. The higher the heat at saturation, the less dissolves. r²SCAN puts the magnetic metal Cr too low in energy beside many of its compounds, so a heat that is counted from it may be some tenths of an eV too high, above all where the solute loses its moment.", "With the Cr on Rh, relaxing moves the nearest atoms: 6 Y by 0.03 to 0.20 Å outwards. The Cr ends 0.20 Å off the site, and as nearest neighbours has 8 Y at 2.88 to 3.35 Å. By the cell's stress and the host's bulk modulus, each atom of Cr would swell the crystal by 8.7 Å³, or 32% of a mean atom's volume. The Cr has a moment of 3.75 μB, against the host's. It changes the crystal's net moment by −4.50 μB.", "On Y2 the Cr would change the volume by −12.1 Å³, has a moment of 3.80 μB against the host's, and has 3 Rh at 2.75 to 3.58 Å and 7 Y at 3.42 to 3.52 Å. On Y1 it would change the volume by −10.9 Å³, has a moment of 3.81 μB against the host's, and has 2 Rh at 2.72 to 2.81 Å.", "No site between the atoms was calculated. Each cell was relaxed again after the Cr had been pushed 0.3 Å off its place, so that no symmetry could hold it. That gained no more than 0.02 eV. A lower form may still have been missed. Zero-point motion and the entropy of vibrations are left out.", "The real host may have no moments, and any that they induce on the solute would then be false too.", "The remaining notes are on the crystal's structure and ground state.", "DFT often gives a metal weak moments that the real one lacks, so this one's may not be real."]}, "run_times": {"this_property": ["Choice of a supercell: 2 s on 16 vCPUs (AMD EPYC).", "r²SCAN single point, 12 runs (spin-polarised): from 2.6 min (48 atoms, 18 k-points) to 18 min (48 atoms, 120 k-points) on 16 vCPUs (AMD EPYC), summing to 85 min.", "r²SCAN relaxation in a fixed cell, 10 runs (48 atoms, 18 k-points, spin-polarised): from 3.8 min (5 steps) to 10 min (9 steps) on 16 vCPUs (AMD EPYC), summing to 51 min.", "Together these used 36 vCPU-hours.", "Its runs, timed or not, include those on the perfect crystal, but not any shared ones behind its elements' energies and its competing phases."]}}